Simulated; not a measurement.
{"formula": "HfNb6Sn6", "space_group": "P6/mmm", "property": "relaxed structure and formation energy", "method": {"name": "r²SCAN", "program": "dft", "known_error": "On alloys and other crystals with few anions or none in our tests, it missed measured formation enthalpies by 0.05 eV per atom and volumes by 1.5% on average. Its competing phases and elements may have used any of our builds. Put on one zero, their energies agreed within 0.13 meV per atom in nine of ten, but about one magnetic run in fifty ended in another state."}, "notes": ["A learned potential took the relaxation's first steps, and DFT finished it. No distortion of lower symmetry was looked for, except any that an order of spins or orbitals brings, so the crystal may be unstable against one.", "The values with spin–orbit coupling rest on a further run, with no atom moved. All the others leave it out.", "The hull is built from a list of measured and predicted phases of these elements, in the same method. Most of those were relaxed by a learned potential and then loosely by DFT, which in a few left the potential's cell as it was.", "In our tests the cohesive energies of 22 transition metals missed by 0.4 eV per atom on average, and a compound carries its elements' errors in proportion.", "The states at the Fermi level are averaged over about 0.1 eV.", "A label such as Sn1 counts that element's sites, in the structure's order.", "The formation energy is relative to hcp Hf, bcc Nb and grey Sn.", "Our list of phases has no other structure of this formula, so none was compared.", "r²SCAN puts grey tin, the reference for Sn, about 0.1 eV per atom too far below white tin, the metal (against the real difference in Mehl et al., arXiv:2010.07168). So a metal's formation energy can be about 0.1 eV too high for each Sn atom, as our fit to measured intermetallics also finds, with a wide scatter. That changes its energy above the hull only where elemental Sn is a competing phase."], "structure": {"cell": {"a": 5.73, "c": 9.575}, "sites": [["Hf", "1a", 0, 0, 0], ["Nb", "6i", 0.5, 0, 0.2477], ["Sn", "2c", "1/3", "2/3", 0], ["Sn", "2d", "1/3", "2/3", 0.5], ["Sn", "2e", 0, 0, 0.319]], "relaxed_in": "r²SCAN", "before_relaxation": {"source": "a guess, made by putting other elements into another crystal's structure, and relaxing or resizing it with learned potentials", "space_group": "P6/mmm", "cell": {"a": 5.719, "c": 9.648}, "sites": [["Hf", "1a", 0, 0, 0], ["Nb", "6i", 0.5, 0, 0.248], ["Sn", "2c", "1/3", "2/3", 0], ["Sn", "2d", "1/3", "2/3", 0.5], ["Sn", "2e", 0, 0, 0.3122]]}}, "values": {"formation_energy_eV_per_atom": -0.242, "energy_above_hull_meV_per_atom": 0, "cohesive_energy_eV_per_atom": 5.2, "band_gap_eV": 0.0, "states_at_fermi_level_per_eV_per_atom": 0.4, "unenhanced_sommerfeld_coefficient_mJ_per_K2_per_mol_of_atoms": 0.95, "density_g_per_cm3": 8.83, "volume_Å3_per_atom": 20.94, "magnetic_order": "none", "formation_energy_with_spin_orbit_eV_per_atom": -0.242, "band_gap_with_spin_orbit_eV": 0.0, "states_at_fermi_level_with_spin_orbit_per_eV_per_atom": 0.38, "dimensions_of_bonding": 3, "is_polar": false, "nearest_neighbours_Å": {"Nb–Nb": 2.86, "Nb–Sn": 2.89, "Hf–Sn": 3.05}, "neighbours": {"Hf": "8 Sn (2 at 3.05 and 6 at 3.31 Å)", "Nb": "4 Nb at 2.86 Å and 6 Sn (2 at 2.89, 2 at 2.93 and 2 at 2.95 Å)", "Sn1": "6 Nb at 2.89 Å, 3 Sn at 3.31 Å and 3 Hf at 3.31 Å", "Sn2": "6 Nb at 2.93 Å and 3 Sn at 3.31 Å", "Sn3": "6 Nb at 2.95 Å, 1 Hf at 3.05 Å and 1 Sn at 3.47 Å"}, "shortest_distances_of_other_pairs_Å": {"Hf–Nb": 3.72}, "lowest_mixture_of_other_formulas": [{"formula": "Nb6Sn5", "space_group": "Immm", "share_of_atoms": 0.685, "formation_energy_eV_per_atom": -0.183, "structure_is_from": "the Materials Project"}, {"formula": "Hf3Nb2Sn3", "space_group": "P6_3/mcm", "share_of_atoms": 0.205, "formation_energy_eV_per_atom": -0.385, "structure_is_by_analogy": true}, {"formula": "NbSn2", "space_group": "Fddd", "share_of_atoms": 0.11, "formation_energy_eV_per_atom": -0.114, "structure_is_from": "the Materials Project"}], "energy_above_that_mixture_meV_per_atom": -25}, "notes_on_the_results": {"notes": ["The relaxed crystal is itself among the listed phases, one built by analogy with a form of YNb₆Sn₆.", "No lower state came from starting with parallel spins."]}, "run_times": {"relaxation_and_ground_state": ["The learned potential PET-MAD, first guess at the structure, which DFT may not use (13 atoms): 11 s on 4 vCPUs (AMD EPYC).", "r²SCAN single point, 5 runs (13 atoms): from 11 s (144 k-points, light settings) to 23 s (486 k-points) on 4 vCPUs (AMD EPYC), summing to 87 s.", "r²SCAN relaxation (13 atoms, 196 k-points, 5 steps): 10 s on 16 vCPUs (AMD EPYC).", "r²SCAN single point with band energies (13 atoms, 196 k-points, bands at 90 k-points): 13 s on 16 vCPUs (AMD EPYC).", "r²SCAN single point with density of states (13 atoms, 75 k-points, 600-point k-mesh for the density of states): 17 s on 4 vCPUs (AMD EPYC).", "r²SCAN+SOC single point with density of states (13 atoms, 75 k-points, 600-point k-mesh for the density of states): 19 s on 16 vCPUs (AMD EPYC).", "Together these used 19 vCPU-minutes."]}}